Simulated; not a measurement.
{"formula": "V6FeGe", "space_group": "Pm-3", "property": "orbital make-up of the electronic states", "method": {"name": "r²SCAN, with Löwdin's projections of the states", "program": "our DFT code", "known_error": "In our tests on 61 crystals, our DFT code and VASP agreed within 0.05 eV on a centre and 1 point on a share nine times in ten, but another choice of orbitals often changes a share by 10 to 60% of itself, and typically moves a centre by 0.1 eV, or by 0.3 for an early metal's d and 0.7 for a metal's p."}, "notes": ["Our DFT code projects the states on free atoms' orbitals, made orthogonal by Löwdin's method, and our own script averages over energy, so counts and shares are approximate.", "A shell's centre is the mean energy of the middle 80% of its filled states, over all its element's atoms, and its marks are the means around their 10% and 90% points. Its count includes its share of the bonds, so a formally empty shell has one too.", "Energies are from the Fermi level, and states are counted down to −12 eV, or −17 for V 3d, Ge 4s and Ge 4p. A shell may have gaps between its marks, so its centre is a mean and needn't be a level. Weight in a distant band can pull a mark far out, and the centre too.", "Densities of states are of both spins, and are converged to about 5%, except beside narrow peaks and in dips. Those at the Fermi level are averaged over about 0.1 eV, so beside a steep edge they take in its tail.", "The rest of the states lies in shells that aren't named, such as most elements' outer s, or in no orbital, as between the atoms. Most metals' empty p shells aren't projected on, so their neighbours' counts and shares take in part of that weight.", "The remaining notes are on the crystal's structure and ground state.", "r²SCAN puts the magnetic metals Cr, Fe and Co too low in energy beside many of their compounds, so one that has been made can seem unstable, most of all where that element is among its competing phases.", "r²SCAN can give a metal moments that are too large, or that the real one lacks, and can choose the wrong order."], "structure": {"cell": {"a": 4.692}, "sites": [["V", "6f", 0.2427, 0, 0.5], ["Fe", "1a", 0, 0, 0], ["Ge", "1b", 0.5, 0.5, 0.5]], "relaxed_in": "r²SCAN", "starting_structure": "a calculated one from the Alexandria database"}, "values": {"filled_shells": {"V 3d": {"electrons_per_atom": 4.0, "centre_eV": -1.74, "lower_mark_eV": -3.7, "upper_mark_eV": -0.4}, "Fe 3d": {"electrons_per_atom": 6.8, "centre_eV": -2.39, "lower_mark_eV": -3.5, "upper_mark_eV": -0.8}, "Ge 4s": {"electrons_per_atom": 1.3, "centre_eV": -9.92, "lower_mark_eV": -10.5, "upper_mark_eV": -6.4}, "Ge 4p": {"electrons_per_atom": 3.2, "centre_eV": -3.96, "lower_mark_eV": -5.6, "upper_mark_eV": -1.8}}, "states_at_the_fermi_level_per_eV_per_atom": 1.0, "mean_states_per_eV_per_atom_in_ranges_from_the_fermi_level": {"−1.5 to 0 eV": 1.18, "−0.3 to 0 eV": 0.87, "0 to 0.3 eV": 1.22, "0 to 1.5 eV": 0.88}, "shares_at_the_fermi_level_percent": {"V 3d": 81, "Fe 3d": 6, "Ge 4p": 2, "the rest": 11}, "states_at_the_fermi_level_per_eV_per_atom_of_its_element": {"V 3d": 1.08, "Fe 3d": 0.48, "Ge 4s": 0.028, "Ge 4p": 0.15}}, "ground_state": {"method": "r²SCAN", "program": "our DFT code", "energy_above_hull_meV_per_atom": 23, "magnetic_order": "antiferromagnetic"}, "notes_on_the_results": {"notes": ["Within 1.5 eV of the Fermi level the density of states, per eV and atom and averaged over about 0.1 eV, is highest (1.81) at −1.10 eV. It stays above half of that from −1.93 to −0.53 eV, which reaches beyond those 1.5 eV. Within 1.5 eV of the Fermi level it is lowest (0.50) at +0.95 eV."]}, "run_times": {"this_property": ["Our DFT code, r²SCAN single point with density of states (16 atoms, 7×7×7 k-mesh, 12×12×12 k-mesh for the density of states, spin-polarised): 36 s on 16 vCPUs (AMD EPYC)."]}}